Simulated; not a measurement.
{"formula": "Zn2InVO6", "space_group": "C2/c", "property": "spin–orbit splittings at the band edges", "method": {"name": "r²SCAN with spin–orbit coupling", "program": "dft", "known_error": "In our tests on 11 semiconductors with no atom heavier than tellurium, r²SCAN's split-off energies were typically 5% under the measured ones (in Carrier and Wei, arXiv:cond-mat/0403409), while its gaps are usually too narrow, and its spin splittings have had only one test against measurement (Sakano et al., arXiv:1205.3005)."}, "notes": ["The bands, and so the gap, were made self-consistent with spin–orbit coupling, with no atom moved.", "The crystal has an inversion, which with time reversal keeps every level twofold, so no band's spins are split.", "Coordinates of k are in the reciprocal axes of the conventional cell.", "The remaining notes are on the crystal's structure and ground state.", "In our tests on thirteen oxides of pentavalent V, the gap in r²SCAN was from 13% narrower than the measured one to 30% wider, and more often wider."], "structure": {"cell": {"a": 11.574, "b": 6.658, "c": 6.624, "beta": 105.14}, "sites": [["Zn", "8f", 0.2341, 0.093, 0.1414], ["In", "4e", 0, 0.8535, 0.25], ["V", "4e", 0, 0.3385, 0.25], ["O", "8f", 0.0493, 0.171, 0.0881], ["O", "8f", 0.1098, 0.4839, 0.3877], ["O", "8f", 0.1869, 0.1308, 0.8067]], "relaxed_in": "r²SCAN", "starting_structure": "a calculated one from the Alexandria database"}, "values": {"r²SCAN_gap_without_the_coupling_eV": 2.83, "r²SCAN_gap_with_the_coupling_eV": 2.82, "valence_top_at": "near k = (0.83, 0, 0.29)", "conduction_bottom_at": "near k = (0, 0.04, 0)", "valence_spin_splitting_meV": 0, "valence_spin_splitting_coefficient_α_eV_Å": 0, "conduction_spin_splitting_meV": 0, "conduction_spin_splitting_coefficient_α_eV_Å": 0}, "ground_state": {"method": "r²SCAN", "program": "dft", "energy_above_hull_meV_per_atom": 80, "magnetic_order": "none"}, "notes_on_the_results": {"notes": ["Without the coupling, neither edge is a threefold level that lies clear of the other bands, so no split-off energy is given."]}, "run_times": {"this_property": ["r²SCAN+SOC single point with band energies (20 atoms, 48 k-points, with a search for the band edges over many further k-points): 19 s on 16 vCPUs (AMD EPYC)."]}}